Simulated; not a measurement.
{"formula": "Cs(NH3)2Te", "space_group": "C2/c", "property": "electric field gradients and quadrupole couplings", "method": {"name": "r²SCAN+rVV10", "program": "dft", "known_error": "These runs use's own PAW data, which differ from the ground state's."}, "notes": ["The gradients are for atoms at rest. Vzz is the tensor's principal value of largest size. A coupling is the size of eQVzz/h, for the isotope's tabulated quadrupole moment Q (Stone, IAEA, INDC(NDS)-0833, 2021). A site's number counts its element's sites in the structure's order.", "Spin–orbit coupling is left out, which can move the gradients at and beside Te. In our tests it moved some heavy elements' by next to nothing, and Bi's in Bi₂Se₃ by over half.", "Our tests had no ²H, and no ¹⁴N in a molecule. Where water or a CH₃, NH₃ or NH₄ group turns, a measured coupling is an average, and can be far smaller."], "caution": "The crystal's structure or ground state is in some doubt; see the notes after the results.", "structure": {"cell": {"a": 10.355, "b": 9.842, "c": 5.842, "beta": 97.3}, "sites": [["Cs", "4e", 0, 0.1608, 0.25], ["N", "8f", 0.1834, 0.1105, 0.8198], ["H", "8f", 0.1489, 0.2073, 0.7896], ["H", "8f", 0.2322, 0.0831, 0.686], ["H", "8f", 0.2439, 0.3853, 0.0443], ["Te", "4e", 0, 0.5444, 0.25]], "relaxed_in": "r²SCAN+rVV10", "starting_structure": "a calculated one from the Alexandria database"}, "values": {"sites": {"Cs": {"Vzz_1e21_V_per_m2": -10.3, "asymmetry": 0.54, "isotope": "133Cs", "quadrupole_coupling_size_MHz": 0.857, "highest_NQR_line_MHz": 0.178}, "N": {"Vzz_1e21_V_per_m2": -7.17, "asymmetry": 0.05, "Vzz_axis": "at 66° to the line to its nearest atom, an H", "isotope": "14N", "quadrupole_coupling_size_MHz": 3.54, "highest_NQR_line_MHz": 2.7}, "H1": {"Vzz_1e21_V_per_m2": 3.17, "asymmetry": 0.14, "isotope": "2H", "quadrupole_coupling_size_MHz": 0.219, "highest_NQR_line_MHz": 0.172}, "H2": {"Vzz_1e21_V_per_m2": 3.43, "asymmetry": 0.11, "isotope": "2H", "quadrupole_coupling_size_MHz": 0.237, "highest_NQR_line_MHz": 0.184}, "H3": {"Vzz_1e21_V_per_m2": 3.27, "asymmetry": 0.11, "isotope": "2H", "quadrupole_coupling_size_MHz": 0.226, "highest_NQR_line_MHz": 0.176}, "Te": {"Vzz_1e21_V_per_m2": 69.9, "asymmetry": 0.26}}}, "ground_state": {"method": "r²SCAN+rVV10", "program": "dft", "energy_above_hull_meV_per_atom": 18, "magnetic_order": "none"}, "notes_on_the_results": {"notes": ["Among the atoms of N, Vzz lies along 2 different directions.", "By Löwdin's projections in the DFT code, N's p orbital along the axis of Vzz holds 1.73 electrons, and the two across it 1.31 each on average. These counts move charge from anions to cations, so they compare only between sites with like neighbours, and to about 0.03 electron. In our tests such counts followed large changes of a gradient, but not always those of about 10%.", "At Cs, H1, H2, H3 and Te, a coarser mesh of k-points may change the gradient by up to a quarter, or by 0.04 × 10²¹ V/m² where it is small.", "The remaining notes are on the crystal's structure and ground state.", "The ground state's bands, in r²SCAN+rVV10, touch or overlap only slightly, and that functional can close a real gap."]}, "run_times": {"this_property": ["r²SCAN+rVV10 single point with electric field gradients (20 atoms, 672 k-points): 61 s on 4 vCPUs (Intel Xeon).", "r²SCAN+rVV10 single point with electric field gradients on a coarser k-mesh as a check (20 atoms, 336 k-points): 46 s on 4 vCPUs (Intel Xeon).", "r²SCAN+rVV10 single point (20 atoms, 147 k-points): 19 s on 16 vCPUs (Intel Xeon).", "Together these used 12 vCPU-minutes."]}}